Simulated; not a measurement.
{"formula": "In2Te3", "space_group": "Imm2", "property": "the band gap as a Kohn–Sham gap plus an explicit derivative discontinuity", "method": {"name": "the GLLB-SC potential, starting from the crystal as relaxed in r²SCAN+rVV10", "program": "GPAW 26.7.0", "run_in": "GLLB-SC", "in_general": "Kuisma and colleagues' potential (2010) models exact exchange, and jumps when an electron is added. It runs self-consistently on the ground state's structure, in any antiferromagnetic order, without spin–orbit coupling. Against measured gaps (Tran and Blaha's list, 2017), at measured cells, ours err by 0.35 eV without bias for 29 common s–p semiconductors. They average 0.8 eV too high for 19 wide-gap insulators, and 0.9 too low for four copper(I) compounds. GPAW gives the levels and the discontinuity, and our own scripts find the band edges. Any check in JDFTx uses pseudopotentials from an atomic solver of our own, since it can't read GPAW's files.", "caveats": ["The real crystal is zinc blende with a third of its In sites empty, at random or in a large superstructure. This is a small ordered model of it, in Imm2."]}, "values": {"band_gap_in_GLLB-SC_in_eV": 0.82, "excess_of_the_least_direct_gap_over_the_band_gap_in_GLLB-SC_in_eV": 0.03}, "structure": {"cell": {"a": 4.377, "b": 13.18, "c": 6.246}, "sites": [["In", "4d", 0, 0.16, 0], ["Te", "2a", 0, 0, 0.2784], ["Te", "4d", 0, 0.3502, 0.2086]], "relaxed_in": "r²SCAN+rVV10", "starting_structure": "a calculated one from the Materials Project"}, "notes_on_the_results": {"notes": ["Band gap in GLLB-SC, by GPAW, on the structure that r²SCAN+rVV10 gave: 0.82 eV, indirect, from the zone-boundary point k = (0, 1, 0) to Γ. The least direct gap is 0.85 eV, at Γ. Here k is in the reciprocal axes of the conventional cell.", "The Kohn–Sham levels lie 0.58 eV apart, and the derivative discontinuity raises the empty ones by 0.24 eV.", "Band gap in r²SCAN+rVV10 itself, by our DFT code in the ground state: 0.56 eV, indirect, from the zone-boundary point k = (0, 1, 0) to Γ."]}, "run_times": {"this_calculation": ["GPAW, GLLB-SC ground state and band-edge search (5 atoms, 120 k-points): 2.5 min on 16 vCPUs (AMD EPYC)."]}}